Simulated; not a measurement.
{"formula": "HfNbB3", "space_group": "Cmcm", "property": "Bader charges", "method": {"name": "r²SCAN, with Bader's analysis of the density", "program": "our DFT code", "known_error": "In our tests on over 100 crystals, our DFT code's and VASP's mean charges of an element differed by 0.01 e in the median, and by about 0.3 e at most, in perchlorates, where our DFT code's match a calculation with all the electrons."}, "notes": ["Sites are numbered by element in the order of the structure's list, and are given only where an element's atoms differ by 0.05 e or more.", "A Bader charge is not an oxidation state: in a salt it's usually smaller, and in an alloy it also counts how the atoms share the space.", "Our own script averages the atoms' charges, and gives any maximum of the density on a bond between two like atoms of a non-metal or metalloid to those atoms.", "Electrons between the atoms, as in an electride, count as an atom's unless the density has a maximum there.", "The values leave out spin–orbit coupling."], "values": {"mean_charges_e": {"Hf": 1.72, "Nb": 1.07, "B": -0.93}, "charges_of_unlike_sites_e": {"B1": -0.88, "B2": -0.87, "B3": -1.04}, "mean_basin_volumes_Å3": {"Hf": 11.2, "Nb": 13.3, "B": 9.3}}, "structure": {"cell": {"a": 3.389, "b": 19.614, "c": 3.156}, "sites": [["Hf", "4c", 0, 0.0698, 0.25], ["Nb", "4c", 0, 0.796, 0.25], ["B", "4c", 0, 0.3838, 0.25], ["B", "4c", 0, 0.4767, 0.25], ["B", "4c", 0, 0.6654, 0.25]], "relaxed_in": "r²SCAN", "starting_structure": "a calculated one, made by putting other elements into a structure from the Materials Project or the Crystallography Open Database and relaxing it with the learned potential PET-OMat"}, "ground_state": {"method": "r²SCAN", "program": "our DFT code", "energy_above_hull_meV_per_atom": 13, "magnetic_order": "none"}, "run_times": {"this_property": ["Our DFT code, r²SCAN single point with Bader charges (10 atoms, 810 k-points): 33 s on 4 vCPUs (AMD EPYC)."]}}